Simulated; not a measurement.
{"formula": "NaH2As3O9", "space_group": "P-1", "property": "electric field gradients and quadrupole couplings", "method": {"name": "r²SCAN", "program": "dft", "known_error": "In our tests on 74 crystals, 83 quadrupole couplings of various elements lay typically 10% from the measured ones, and within 25% four times in five, though small ones can be far off."}, "notes": ["The gradients are for atoms at rest. Vzz is the tensor's principal value of largest size. A coupling is the size of eQVzz/h, for the isotope's tabulated quadrupole moment Q (Stone, IAEA, INDC(NDS)-0833, 2021). A site's number counts its element's sites in the structure's order.", "Our tests had no ²H. Where water or a CH₃, NH₃ or NH₄ group turns, a measured coupling is an average, and can be far smaller.", "The remaining notes are on the crystal's structure and ground state.", "The gap in r²SCAN is typically 20 to 30% too narrow, by our tests."], "caution": "Some of these results are doubtful; see the notes after them.", "values": {"sites": {"Na": {"Vzz_1e21_V_per_m2": -0.84, "asymmetry": 0.66, "isotope": "23Na", "quadrupole_coupling_size_MHz": 2.1, "highest_NQR_line_MHz": 1.12}, "H1": {"Vzz_1e21_V_per_m2": 3.38, "asymmetry": 0.13, "isotope": "2H", "quadrupole_coupling_size_MHz": 0.233, "highest_NQR_line_MHz": 0.183}, "H2": {"Vzz_1e21_V_per_m2": 2.13, "asymmetry": 0.2, "isotope": "2H", "quadrupole_coupling_size_MHz": 0.147, "highest_NQR_line_MHz": 0.118}, "As1": {"Vzz_1e21_V_per_m2": -13.4, "asymmetry": 0.45, "Vzz_axis": "towards a neighbouring O", "isotope": "75As", "quadrupole_coupling_size_MHz": 101, "highest_NQR_line_MHz": 52.0}, "As2": {"Vzz_1e21_V_per_m2": -10.9, "asymmetry": 0.23, "Vzz_axis": "towards a neighbouring O", "isotope": "75As", "quadrupole_coupling_size_MHz": 81.9, "highest_NQR_line_MHz": 41.3}, "As3": {"Vzz_1e21_V_per_m2": 3.15, "asymmetry": 0.74, "Vzz_axis": "towards a neighbouring O", "isotope": "75As", "quadrupole_coupling_size_MHz": 23.7, "highest_NQR_line_MHz": 12.9}, "O1": {"Vzz_1e21_V_per_m2": 14.6, "asymmetry": 0.71, "isotope": "17O", "quadrupole_coupling_size_MHz": 9.02, "highest_NQR_line_MHz": 2.5}, "O2": {"Vzz_1e21_V_per_m2": 15.0, "asymmetry": 0.07, "isotope": "17O", "quadrupole_coupling_size_MHz": 9.29, "highest_NQR_line_MHz": 2.78}, "O3": {"Vzz_1e21_V_per_m2": -14.1, "asymmetry": 0.91, "isotope": "17O", "quadrupole_coupling_size_MHz": 8.72, "highest_NQR_line_MHz": 2.34}, "O4": {"Vzz_1e21_V_per_m2": 14.2, "asymmetry": 0.81, "isotope": "17O", "quadrupole_coupling_size_MHz": 8.8, "highest_NQR_line_MHz": 2.4}, "O5": {"Vzz_1e21_V_per_m2": -13.0, "asymmetry": 0.95, "isotope": "17O", "quadrupole_coupling_size_MHz": 8.08, "highest_NQR_line_MHz": 2.16}, "O6": {"Vzz_1e21_V_per_m2": 15.6, "asymmetry": 0.58, "isotope": "17O", "quadrupole_coupling_size_MHz": 9.65, "highest_NQR_line_MHz": 2.73}, "O7": {"Vzz_1e21_V_per_m2": 14.7, "asymmetry": 0.21, "isotope": "17O", "quadrupole_coupling_size_MHz": 9.1, "highest_NQR_line_MHz": 2.71}, "O8": {"Vzz_1e21_V_per_m2": -12.3, "asymmetry": 0.8, "isotope": "17O", "quadrupole_coupling_size_MHz": 7.62, "highest_NQR_line_MHz": 2.08}, "O9": {"Vzz_1e21_V_per_m2": 14.5, "asymmetry": 0.83, "isotope": "17O", "quadrupole_coupling_size_MHz": 9.0, "highest_NQR_line_MHz": 2.45}}}, "structure": {"cell": {"a": 7.203, "b": 7.581, "c": 7.862, "alpha": 110.04, "beta": 107.28, "gamma": 106.3}, "sites": [["Na", "2i", 0.1826, 0.1796, 0.4578], ["H", "2i", 0.1315, 0.8073, 0.8867], ["H", "2i", 0.3748, 0.6368, 0.5765], ["As", "2i", 0.134, 0.6545, 0.333], ["As", "2i", 0.3115, 0.1624, 0.0477], ["As", "2i", 0.3462, 0.5648, 0.0235], ["O", "2i", 0.1029, 0.5567, 0.8543], ["O", "2i", 0.1053, 0.859, 0.4528], ["O", "2i", 0.1058, 0.9234, 0.8722], ["O", "2i", 0.184, 0.3145, 0.0023], ["O", "2i", 0.2219, 0.5352, 0.4688], ["O", "2i", 0.317, 0.7177, 0.2392], ["O", "2i", 0.3945, 0.1985, 0.2799], ["O", "2i", 0.4078, 0.4311, 0.8186], ["O", "2i", 0.4916, 0.8159, 0.0364]], "relaxed_in": "r²SCAN", "starting_structure": "a measured one from the Crystallography Open Database"}, "ground_state": {"method": "r²SCAN", "program": "dft", "energy_above_hull_meV_per_atom": 0, "magnetic_order": "none"}, "notes_on_the_results": {"notes": ["By Löwdin's projections, As1's p orbital along the axis of Vzz holds 0.65 electrons, and the two across it 0.65 each on average; As2's p orbital along the axis of Vzz holds 0.65 electrons, and the two across it 0.65 each on average; As3's p orbital along the axis of Vzz holds 0.65 electrons, and the two across it 0.66 each on average. These counts move charge from anions to cations, so they compare only between sites with like neighbours, and to about 0.03 electron. In our tests an imbalance of under 0.2 electron followed the gradient poorly.", "Where the asymmetry is near 1, Vzz's sign and axis say little."]}, "run_times": {"this_property": ["r²SCAN single point with electric field gradients (30 atoms, 5×5×5 k-mesh): 14 s on 16 vCPUs (AMD EPYC).", "r²SCAN single point (30 atoms, 5×5×5 k-mesh): 25 s on 16 vCPUs (AMD EPYC).", "Together these used 10 vCPU-minutes."]}}